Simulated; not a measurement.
{"formula": "Rb2LiAg3F12", "space_group": "R-3", "property": "relaxed structure and formation energy", "method": {"name": "r²SCAN", "program": "dft", "known_error": "On oxides and halides in our tests, it missed measured formation enthalpies by 0.07 eV per atom and volumes by 1% on average. Its competing phases and elements may have used any of our builds. Put on one zero, their energies agreed within 0.13 meV per atom in nine of ten, but about one magnetic run in fifty ended in another state."}, "notes": ["A learned potential took the relaxation's first steps, and DFT finished it. No distortion of lower symmetry was looked for, except any that an order of spins or orbitals brings, so the crystal may be unstable against one.", "The hull is built from a list of measured and predicted phases of these elements, in the same method. Most of those were relaxed by a learned potential and then loosely by DFT, which in a few left the potential's cell as it was.", "In our tests the cohesive energies of 22 transition metals missed by 0.4 eV per atom on average, and a compound carries its elements' errors in proportion.", "A label such as F1 counts that element's sites, in the structure's order.", "The formation energy is relative to bcc Rb, bcc Li, fcc Ag and F₂ molecules.", "Our list of phases has no other structure of this formula, so none was compared.", "In our tests on oxides and fluorides of Cu or Ag that is beyond divalent, the gap in r²SCAN was typically 45 to 65% narrower than HSE06's, which may itself be too wide."], "values": {"formation_energy_eV_per_atom": -1.918, "energy_above_hull_meV_per_atom": 0, "cohesive_energy_eV_per_atom": 3.15, "band_gap_eV": 2.04, "gap_is_direct": false, "least_direct_gap_eV": 2.08, "density_g_per_cm3": 4.4, "volume_Å3_per_atom": 15.3, "magnetic_order": "none", "dimensions_of_bonding": 3, "is_polar": false, "nearest_neighbours_Å": {"Ag–F": 1.92, "Li–F": 2.02, "Rb–F": 2.87}, "neighbours": {"Rb": "9 F (3 at 2.87, 3 at 2.89 and 3 at 3.14 Å) [3 more F at 3.59 Å]", "Li": "6 F at 2.02 Å [LiF₆ octahedron]", "Ag": "6 F (2 at 1.92, 2 at 1.93 and 2 at 2.69 Å) [AgF₄ square; 2 more F at 3.13 Å]", "F1": "1 Ag at 1.93 Å, 1 Li at 2.02 Å and 1 Rb at 3.14 Å", "F2": "2 Ag at 1.92 and 2.69 Å and 2 Rb at 2.87 and 2.89 Å"}, "shortest_distances_of_other_pairs_Å": {"Li–Ag": 3.51, "Ag–Ag": 3.81, "Rb–Ag": 3.99}, "lowest_mixture_of_other_formulas": [{"formula": "RbAgF4", "space_group": "P2_1/c", "share_of_atoms": 0.667, "formation_energy_eV_per_atom": -1.921, "structure_is_by_analogy": true}, {"formula": "LiAgF4", "space_group": "C2/c", "share_of_atoms": 0.333, "formation_energy_eV_per_atom": -1.888, "structure_is_from": "the Materials Project"}], "energy_above_that_mixture_meV_per_atom": -8}, "structure": {"cell": {"a": 7.619, "c": 16.431}, "sites": [["Rb", "6c", 0, 0, 0.3691], ["Li", "3a", 0, 0, 0], ["Ag", "9d", 0.5, 0, 0.5], ["F", "18f", -0.0036, 0.2122, 0.9275], ["F", "18f", 0.068, 0.5956, 0.9]], "relaxed_in": "r²SCAN", "before_relaxation": {"source": "a guess, made by putting other elements into another crystal's structure, and relaxing or resizing it with learned potentials", "space_group": "R-3", "cell": {"a": 7.689, "c": 16.452}, "sites": [["Rb", "6c", 0, 0, 0.3682], ["Li", "3a", 0, 0, 0], ["Ag", "9d", 0.5, 0, 0.5], ["F", "18f", 0.004, 0.2161, 0.9289], ["F", "18f", 0.0652, 0.5938, 0.898]]}}, "notes_on_the_results": {"notes": ["Through its 6 F, Li shares corners with 6 Ag. Through its 6 F, Ag shares corners with 2 Li and 4 Ag (Ag–F–Ag 110°). That count leaves out Rb.", "No moments survive from a start with parallel spins.", "The band gap is indirect, from Γ to the zone-boundary point k = (0, 0.5, 1). The least direct gap lies at Γ. Here k is in the reciprocal axes of the conventional cell."]}, "run_times": {"relaxation_and_ground_state": ["The learned potential PET-MAD, first guess at the structure, which DFT may not use (18 atoms): 10 s on 4 vCPUs (Intel Xeon).", "r²SCAN single point (18 atoms, 50 k-points, spin-polarised): 16 s on 4 vCPUs (Intel Xeon).", "r²SCAN single point (18 atoms, 162 k-points): 11 s on 16 vCPUs (Intel Xeon).", "r²SCAN relaxation (18 atoms, 50 k-points, 4 steps): 5 s on 16 vCPUs (Intel Xeon).", "r²SCAN single point with band energies (18 atoms, 50 k-points, bands at 41 k-points): 12 s on 16 vCPUs (Intel Xeon).", "r²SCAN single point with band energies (18 atoms, 50 k-points, bands at 10 k-points): 11 s on 4 vCPUs (Intel Xeon).", "Together these used 9.9 vCPU-minutes."]}}